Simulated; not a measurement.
{"formula": "SrAu5Sn2", "space_group": "Immm", "property": "Mössbauer parameters", "of": {"nucleus": "197Au"}, "method": {"name": "r²SCAN", "program": "our DFT code", "known_error": "Those of linear gold(I) were 11 to 38% too small, and those of square-planar gold(III) up to 1.9 mm/s off, most of all where the measured one is near zero."}, "notes": ["Spin–orbit coupling is left out, which can move the gradients at and beside Au and Sn. In our tests it moved some heavy elements' by next to nothing, and Bi's in Bi₂Se₃ by over half.", "The line was fitted to shifts from −1.47 to +2.45 mm/s, so one outside that range may be further off."], "structure": {"cell": {"a": 4.409, "b": 7.331, "c": 11.266}, "sites": [["Sr", "2a", 0, 0, 0], ["Au", "2d", 0.5, 0, 0.5], ["Au", "8l", 0, 0.1937, 0.3741], ["Sn", "4j", 0.5, 0, 0.2547]], "relaxed_in": "r²SCAN", "starting_structure": "a calculated one from the Alexandria database"}, "values": {"sites": {"Au1": {"isomer_shift_mm_per_s": null, "quadrupole_splitting_mm_per_s": 1.72, "Vzz_1e21_V_per_m2": 16.1, "asymmetry": 0.21, "Vzz_axis": "along b"}, "Au2": {"isomer_shift_mm_per_s": null, "quadrupole_splitting_mm_per_s": -1.46, "Vzz_1e21_V_per_m2": -13.3, "asymmetry": 0.48, "Vzz_axis": "towards a neighbouring Au"}}}, "ground_state": {"method": "r²SCAN", "program": "our DFT code", "energy_above_hull_meV_per_atom": 35, "magnetic_order": "none"}, "repeats": [{"of": "a Mössbauer calculation", "report": ["Where the record gives no value, any figure that this repeat has for it isn't a value either.", "Mössbauer parameters of ¹⁹⁷Au, by VASP in r²SCAN, for the crystal at rest and without moments. Every atom is held where it was in our DFT code's calculation of the quadrupole splitting.", "Au1: quadrupole splitting +2.08 mm/s, from Vzz = +19.0 along b and η = 0.44.", "Au2: quadrupole splitting −1.69 mm/s, from Vzz = −15.5 towards a neighbouring Au and η = 0.44.", "The isomer shift isn't repeated, since VASP gives no density at a nucleus.", "Vzz is in 10²¹ V/m², and the splitting is for Q = +547 mb.", "Spin–orbit coupling is left out, which can move the gradients at and beside Au and Sn.", "The number of sites follows from the structure, which the repeat holds, so it isn't checked.", "In our repeats of about 150 crystals, VASP's gradients of over 10²¹ V/m² at Os to Hg differed in size from those of our DFT code by a median 19%, and were the larger four times in five."]}], "notes_on_the_results": {"notes": ["The parameters are for atoms at rest. Velocities are for the γ ray of 77.3 keV. The splitting has the sign of eQVzz, for the ground level's tabulated quadrupole moment Q of +547 mb (Stone, IAEA, INDC(NDS)-0833, 2021). A site's number counts its element's sites in the structure's order.", "At Au1 the isomer shift comes out as +0.84 mm/s.", "At Au2 the isomer shift comes out as +2.67 mm/s.", "By Löwdin's projections in our DFT code, Au1's d orbitals hold 9.73 electrons, and dxy + dx²−y² − (dxz + dyz)/2 − dz² is −0.05, with z along the axis of Vzz; Au2's d orbitals hold 9.70 electrons, and dxy + dx²−y² − (dxz + dyz)/2 − dz² is +0.04, with z along the axis of Vzz. These counts move charge from anions to cations, so they compare only between sites with like neighbours, and to about 0.03 electron. A positive imbalance makes Vzz more positive, but uneven p orbitals, which aren't counted, often outweigh it.", "The isomer shift is against a source in Pt, from the density at the nucleus by a straight line that is fitted to the measured shifts of 12 sites. It misses those by nearly a fifth of their range, so the shift isn't given as a value."]}, "run_times": {"this_property": ["Our DFT code, r²SCAN single point with electric field gradients (8 atoms, 2,400 k-points): 70 s on 4 vCPUs (Intel Xeon).", "Our DFT code, r²SCAN single point with electric field gradients on a coarser k-mesh as a check (8 atoms, 1,080 k-points): 60 s on 4 vCPUs (Intel Xeon).", "Our DFT code, r²SCAN single point (8 atoms, 540 k-points): 32 s on 4 vCPUs (AMD EPYC).", "Together these used 11 vCPU-minutes."]}}